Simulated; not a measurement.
{"material": "amorphous Ge₄₄As₈Se₂₄Te₂₄", "nominal_atomic_percent": {"As": 8.0, "Ge": 44.0, "Se": 24.0, "Te": 24.0}, "how_its_cells_were_made": "A learned potential (a NEP) cooled 6 melts of about 100 atoms (starting temperature 1200 K) at 0.7 K/ps, under 0.3 GPa, and another, PET-MAD, annealed them. VASP, in r²SCAN+rVV10 without spin, then relaxed each glass's atoms and volume at 0 K. The melts were cooled under a load, which was chosen to bring six trial glasses near their measured densities. So fast a quench leaves more disorder than a real glass has, and the composition may really crystallise or unmix.", "cell": "Number 2 of 6. One cell's values scatter about the glass's.", "atoms_in_the_cell": {"As": 8, "Ge": 44, "Se": 24, "Te": 24}, "structure": {"method": "A learned potential's quench, last relaxed in r²SCAN+rVV10 by our DFT code.", "cubic_cell_side_angstrom": 14.22, "positions_angstrom": {"As": [[2.81, 13.16, 8.96], [10.47, 0.45, 1.11], [5.23, 2.72, 3.22], [10.13, 10.54, 7.78], [8.47, 6.89, 8.71], [10.09, 7.58, 5.1], [3.94, 10.08, 10.47], [5.13, 6.1, 10.86]], "Ge": [[2.84, 6.66, 10.4], [10.94, 5.19, 14.18], [2.07, 3.19, 7.97], [1.54, 9.7, 5.37], [3.28, 9.37, 8.15], [12.71, 1.13, 6.52], [6.74, 2.07, 5.18], [13.66, 5.64, 8.3], [9.4, 10.46, 10.08], [11.8, 8.54, 0.51], [6.0, 11.74, 3.71], [8.93, 9.77, 4.47], [10.65, 2.37, 7.63], [10.32, 8.1, 7.57], [3.6, 1.12, 8.06], [3.16, 0.94, 11.88], [10.5, 10.57, 13.74], [1.36, 0.22, 10.44], [5.08, 7.18, 1.06], [7.95, 10.45, 6.65], [10.71, 4.88, 3.52], [9.7, 1.84, 11.61], [8.03, 8.45, 10.57], [8.71, 0.68, 13.56], [9.14, 1.4, 4.29], [0.34, 0.81, 14.03], [8.06, 2.0, 8.56], [13.32, 8.83, 2.4], [3.84, 4.71, 12.65], [6.85, 4.38, 2.36], [5.83, 0.89, 1.65], [1.78, 5.08, 1.73], [3.85, 13.68, 1.11], [1.51, 7.04, 4.98], [7.13, 12.76, 7.2], [1.11, 12.64, 7.36], [5.06, 7.67, 3.63], [8.49, 8.89, 0.26], [11.28, 7.43, 11.06], [8.6, 12.69, 10.64], [14.15, 11.56, 4.44], [11.58, 12.15, 5.23], [12.32, 1.88, 0.2], [5.64, 8.41, 11.28]], "Se": [[3.89, 13.16, 13.01], [1.64, 13.15, 5.11], [1.11, 7.44, 2.53], [2.99, 6.53, 14.21], [8.25, 3.39, 10.59], [8.08, 12.67, 12.95], [0.91, 10.17, 7.78], [8.99, 7.37, 12.5], [10.0, 3.48, 5.56], [13.1, 13.26, 7.83], [1.65, 4.91, 11.29], [2.08, 2.38, 13.45], [6.5, 5.43, 0.25], [10.32, 0.03, 10.15], [2.11, 8.8, 11.27], [0.35, 2.07, 9.31], [12.62, 7.91, 8.36], [12.14, 0.22, 4.33], [10.37, 11.17, 3.18], [6.64, 1.89, 13.84], [6.51, 12.93, 9.52], [7.1, 9.55, 2.92], [4.1, 11.57, 2.18], [10.11, 7.18, 1.6]], "Te": [[0.6, 2.74, 5.58], [5.18, 0.0, 6.04], [6.64, 8.26, 7.34], [5.65, 9.35, 13.74], [0.48, 11.02, 1.95], [2.86, 6.8, 7.77], [1.49, 0.18, 2.07], [11.99, 12.56, 0.59], [9.33, 13.84, 6.44], [4.14, 10.36, 5.92], [4.84, 2.08, 10.24], [7.66, 13.46, 2.44], [13.59, 5.39, 5.49], [11.98, 3.01, 12.08], [12.74, 4.01, 1.78], [9.19, 3.38, 1.84], [11.3, 4.58, 8.95], [6.39, 3.69, 7.26], [3.32, 5.26, 4.09], [7.13, 6.06, 4.27], [13.07, 6.87, 13.08], [12.54, 8.57, 4.93], [13.93, 13.34, 12.11], [11.68, 10.18, 11.32]]}}, "density": {"method": "The volume that VASP's r²SCAN+rVV10 gave after the learned potential's quench.", "known_error": "It was about 4% under the measured density in 32 chalcogenide glasses and films.", "g_per_cm3": 5.05}, "thermal_conductivity": {"method": "Calculated by the harmonic theory of Allen and Feldman, in r²SCAN+rVV10 without spin, by our plane-wave PAW DFT code. That relaxed the cell's atoms again at its volume, to 0.003 eV/Å, and found its force constants by perturbation theory, at 300 eV and Γ. They were interpolated to 4×4×4 wavevectors, with the long-ranged forces of the Born charges. A mode's diffusivity sums its couplings to the others by the heat flux, and we gave that sum's delta function a Gaussian's standard deviation of 0.38 meV, which is four spacings of the lower half of the modes. The modes have Bose–Einstein statistics, and the structure is frozen at every temperature. Anharmonicity, the long free paths of sound waves, any electrons' heat and a film's interfaces are left out.", "known_error": "It usually reads low, and it failed its check on changes. For about 35 chalcogenide glasses and films at room temperature, it gave a median of about 0.75 of the measured value, and 0.6 to 1.15 for eight in ten. Most bulk selenides read about 0.7, as did Ge₂Sb₂Te₅, the best-measured film, while one laboratory's films and two Te-rich glasses mostly read high. It followed the changes among bulk Ge–Ga–Se glasses, but among like tellurides it did worse than assuming none. Other temperatures are unchecked, and many such glasses soften or crystallise below 600 K.", "at_300_k_w_per_m_k": 0.173, "along_x_y_and_z_at_300_k_w_per_m_k": [0.165, 0.16, 0.193], "by_temperature_w_per_m_k": {"100 K": 0.156, "150 K": 0.166, "200 K": 0.17, "250 K": 0.172, "300 K": 0.173, "400 K": 0.174, "500 K": 0.174, "600 K": 0.175}}, "dielectric_response": {"method": "Perturbation theory in r²SCAN+rVV10 by our DFT code, on one shifted k-point, with the ions' part from the harmonic modes at Γ. One soft mode can dominate that part in a cell.", "known_error": "These weren't checked against measurements, and defect levels in a quenched cell's gap can inflate them. In 99 chalcogenide cells the electronic constant was a median 6% above that of a method in VASP, and the static one 9%. In this cell, the program warned that the k-points may be too few for this response.", "electronic_dielectric_constant": 14.8, "static_dielectric_constant": 25.1, "mean_born_charges_e": {"As": -0.53, "Ge": 1.98, "Se": -2.07, "Te": -1.38}}, "run_times": ["r²SCAN+rVV10 relaxation, perturbation theory with a field and Allen–Feldman sums in our DFT code (100 atoms): 954 s on 16 vCPUs (AMD EPYC)."]}